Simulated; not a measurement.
{"formula": "CoCrO4", "space_group": "Cmcm", "property": "Bader charges", "method": {"name": "r²SCAN+U (U = 2.3 eV on Co and 1 eV on Cr), with Bader's analysis of the density", "program": "our DFT code", "known_error": "In our tests on over 100 crystals, our DFT code's and VASP's mean charges of an element differed by 0.01 e in the median, and by about 0.3 e at most, in perchlorates, where our DFT code's match a calculation with all the electrons."}, "notes": ["Sites are numbered by element in the order of the structure's list, and are given only where an element's atoms differ by 0.05 e or more.", "A Bader charge is not an oxidation state: in a salt it's usually smaller, and in an alloy it also counts how the atoms share the space.", "Our own script averages the atoms' charges, and gives any maximum of the density on a bond between two like atoms of a non-metal or metalloid to those atoms.", "The remaining notes are on the crystal's structure and ground state.", "In our tests on oxides, the gap in r²SCAN with a U missed measured ones by 0.5 eV on average, and was about as often too wide as too narrow.", "r²SCAN+U can choose the wrong magnetic order, or give one to a crystal that really has none."], "values": {"mean_charges_e": {"Co": 1.52, "Cr": 2.2, "O": -0.93}, "charges_of_unlike_sites_e": {"O1": -0.84, "O2": -1.02}, "mean_basin_volumes_Å3": {"Co": 8.9, "Cr": 7.2, "O": 13.8}}, "structure": {"cell": {"a": 5.504, "b": 8.248, "c": 6.287}, "sites": [["Co", "4a", 0, 0, 0], ["Cr", "4c", 0, 0.3593, 0.25], ["O", "8f", 0, 0.2457, 0.042], ["O", "8g", 0.2527, 0.4756, 0.25]], "relaxed_in": "r²SCAN+U (U = 2.3 eV on Co and 1 eV on Cr)", "starting_structure": "a measured one from the Crystallography Open Database"}, "ground_state": {"method": "r²SCAN+U", "program": "our DFT code", "energy_above_hull_meV_per_atom": 0, "magnetic_order": "antiferromagnetic"}, "run_times": {"this_property": ["Our DFT code, r²SCAN+U single point with Bader charges (24 atoms, 144 k-points, spin-polarised): 33 s on 16 vCPUs (AMD EPYC)."]}}